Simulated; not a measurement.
{"formula": "InSe", "space_group": "P-6m2", "property": "piezoelectric response", "method": {"name": "r²SCAN+rVV10, from the Berry phases and stresses of strained cells, the Born charges and the vibrations at Γ, at 0 K, with the response to a field in r²SCAN", "program": "dft", "known_error": "In our tests of r²SCAN on three crystals like wurtzite, d₃₃ was 2 to 20% from the measured one, and a soft crystal's coefficients, or those whose electrons' and atoms' parts largely cancel, can be much further off."}, "notes": ["The coefficients are the independent ones of one domain, in Voigt's notation, with x along a and y in the plane of a and b. e is for a held strain, and d for a free crystal."], "caution": "Some of these results are doubtful; see the notes after them.", "structure": {"cell": {"a": 4.019, "c": 16.835}, "sites": [["In", "2g", 0, 0, 0.0827], ["In", "2h", "1/3", "2/3", 0.4173], ["Se", "2g", 0, 0, 0.342], ["Se", "2i", "2/3", "1/3", 0.158]], "relaxed_in": "r²SCAN+rVV10", "starting_structure": "a calculated one from the Materials Project"}, "values": {"largest_longitudinal_e_C_per_m2": 0.0, "largest_longitudinal_d_pC_per_N": 0.1, "largest_shear_d_pC_per_N": 0.2, "size_of_hydrostatic_d_pC_per_N": 0.0, "largest_longitudinal_g_mV_m_per_N": 1.0, "largest_thickness_coupling_k2_percent": 0.0, "largest_shear_thickness_coupling_k2_percent": 0.0, "largest_clamped_film_e31f_C_per_m2": 0.01, "largest_harvesting_figure_GPa": 0.0, "e_C_per_m2": {"e22": 0.0}, "d_pC_per_N": {"d22": 0.1}, "elastic_constants_GPa": {"C11": 70.7, "C12": 24.7, "C13": 12.7, "C33": 32.3, "C44": 9.9}}, "ground_state": {"method": "r²SCAN+rVV10", "program": "dft", "energy_above_hull_meV_per_atom": 0, "magnetic_order": "none"}, "notes_on_the_results": {"notes": ["The longitudinal e is largest in size along the lattice's [1 −1 0], at 0.00 C/m². Of that, +0.59 comes from the electrons with the atoms held, and −0.59 from the atoms' shifts, to which the vibration at 176 cm⁻¹ (59% Se and 41% In, by kinetic energy) gives −0.53.", "A plate's most nearly longitudinal thickness vibration has a coupling k² of under 0.1%, however the plate is cut. A shear thickness vibration's k² is under 0.1% in any cut.", "In a film that its substrate holds in the plane, the transverse coefficient e₃₁,f, which is the charge on its faces for a stretch in the plane, is up to 0.01 C/m² in size, with the film's normal along the lattice's [1 −1 0]. The harvesting figure e₃₁,f²/ε is under 0.1 GPa.", "In size, the largest longitudinal d is 0.1 pC/N, along the lattice's [1 −1 0]. The largest voltage coefficient g of a plate with electrodes on its faces, which is d over the free crystal's permittivity, both along its normal, is 1.0 mV m/N, along the lattice's [1 −1 0]. The largest shear coefficient of any cut is 0.2 pC/N in size, with the field along a, and the shear in a plane that contains the field. The crystal isn't polar, so an equal pressure on all sides gives no polarisation.", "No total e here reaches 0.1 C/m², and two programs' values can differ by 0.02 C/m², so e and the figures that follow from it are rough.", "The lowest vibration at Γ, at 18 cm⁻¹, is too near zero to tell whether the crystal would distort.", "The remaining notes are on the crystal's structure and ground state.", "At its size, the gap in r²SCAN+rVV10 is typically 20 to 40% too narrow, by our tests, and can be under half the real one."]}, "run_times": {"this_property": ["r²SCAN+rVV10 finite-difference Γ-point phonons with their ground state (8 atoms, 243 k-points): 84 s on 16 vCPUs (AMD EPYC).", "r²SCAN DFPT permittivity and Born charges with their ground state (8 atoms, 243 k-points, 2,904-point k-mesh for the field's response in a reduced basis): 12 min on 16 vCPUs (Intel Xeon).", "r²SCAN+rVV10 single point with Berry-phase polarisation, 3 runs (8 atoms, 363 k-points): 77 to 78 s each on 4 vCPUs (AMD EPYC), summing to 3.9 min.", "r²SCAN+rVV10 single point with Berry-phase polarisation, 2 runs (8 atoms, 363 k-points): 69 to 78 s each on 16 vCPUs (Intel Xeon).", "Together these used 4.4 vCPU-hours."]}}